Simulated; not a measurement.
{"fragment": "cyclo[CH(SiH)CHCHCHCH]", "formula": "SiC5H6", "face": "NiSi(010)", "about": "Part of a network of reactions for the thermal atomic layer deposition of NiSi on itself. The slab was cut from the crystal at rev-vdW-DF2's lattice (a = 5.156, b = 3.364, c = 5.600 Å), and is 6.7 Å thick, with its lowest 40% of atoms held and Ni and Si outermost. In rev-vdW-DF2 its surface energy is 16% above that of the lowest face that was tried, (111), at chemical potentials midway between those of the film's equilibria with its two neighbouring solids. In rev-vdW-DF2's tests of this slab with Cl, CO and an adatom, a finer k-mesh than the energies' moved an energy of adsorption by up to 0.01 eV (0.9%), a wider cell (where the site was the same) by 0.05 eV (3.9%), and more held layers by 0.03 eV (2.3%), where the percentages are of those energies' mean size. Large adsorbates in the wide cell also shift the top atoms sideways, by up to 0.5 Å, which those tests don't cover. ", "method": "Plane-wave PAW DFT. rev-vdW-DF2 made the structures and vibrations, from starts that learned potentials proposed, and r²SCAN+rVV10, optB88-vdW and RPBE are single points on those structures. optB88-vdW is close kin to rev-vdW-DF2, so their agreement shows little, and RPBE has no dispersion, so it binds large fragments too weakly. A star marks what is adsorbed. Each fragment is alone in its cell on a clean face, where a film that grows is crowded and rough. Energies are electronic, with no zero-point energy unless they say so. The slab is Ni40Si40, with its lowest 32 atoms held, in a cell of 1.16 nm² by 25 Å, with a dipole correction. Its k-mesh is 2×2 shifted for structures and 3×3 shifted for energies, which are extrapolated from a Gaussian smearing of 0.2 eV. Each energy had a search for lower electronic states. rev-vdW-DF2's also tested for a magnet, and the other methods have spin only where it found one. Free molecules and solids were relaxed in rev-vdW-DF2 too, in cells and meshes of their own, and each method has one cutoff for them and the slab. Atoms count as bonded within 1.22 times the sum of their covalent radii plus 0.1 Å, and hollows of different stacking aren't told apart. Wavenumbers are with the slab held still, so by the reduced mass the stretch of a bond to one of its atoms is too low, by up to about half where that atom is much the lighter.", "search": "The learned potential PET-MAD relaxed 112 starts, which were made by docking it at random sites. It then tried 96 changes to the lowest. Another learned potential relaxed 144 more starts. DFT relaxed 5 of the proposed structures.", "known_errors": ["Against 9 binding energies of H, O and small molecules on Ru, Rh and Ir, derived from measurements, the mean absolute error was 0.33 eV (29% of the mean size) in rev-vdW-DF2, 0.49 (43%) in r²SCAN+rVV10, 0.33 (29%) in optB88-vdW and 0.29 (25%) in RPBE. In rev-vdW-DF2, all of them were too strong. RPBE's error is mostly that of NH₃ and two alkanes, which it binds too weakly or not at all. In rev-vdW-DF2, 7 differences between them of over 0.2 eV (0.61 on average) were 25% off, and 100% had the right sign. So rev-vdW-DF2 missed our pass mark (0.2 eV and 25%, with differences under 50% off and 85% right in sign). Trends between faces are barely tested. No measured case had a halogen, a precursor or a large ligand, or was on Mo or a compound.", "A random 75 early fragments were searched again, about three times as hard and from another seed. In rev-vdW-DF2 that found a state over 0.1 eV lower (3% of a mean formation energy) in 6 of them, by at most 0.8 eV. The larger ones among them had had about 50 to 65 starts on PET-MAD, where later ones have 112."], "first_starts_that_became_something_else_on_PET-MAD": {"[CH]1[CH][CH]2[SiH][CH]2[CH]1*": 15, "(Cp)* + SiH*": 4, "cyclo[CH(Si)CHCHCHCH]* + H*": 2, "cyclo[C(SiH2)CHCHCHCH]*": 1}, "formation_energy_eV": {"reaction": "SiH4(g) + 5 CH4(g) → cyclo[CH(SiH)CHCHCHCH]* + 9 H2(g)", "rev-vdW-DF2": 3.58, "r²SCAN+rVV10": 3.94, "optB88-vdW": 3.71, "RPBE": 5.6, "range": "2.02 eV, 48% of their mean size (0.36 eV without RPBE)", "signs": "agree"}, "in_rev-vdW-DF2": {"bonded": "Si to 1 Ni and 2 Si; C to 1 Si (×2); C to 1 Ni (×2)", "bonds_to_the_slab_Å": {"Si1–Si(s)": [2.33, 2.69], "Si1–Ni(s)": [2.36], "C5–Si(s)": [1.93], "C7–Si(s)": [1.93], "C9–Ni(s)": [2.15], "C11–Ni(s)": [2.32]}, "own_bonds_Å": {"Si1–H2": 1.5, "Si1–C3": 1.96, "C3–C5": 1.55, "C5–C7": 1.54, "C7–C9": 1.52, "C3–C11": 1.51, "C9–C11": 1.39}, "bader_charge_e": -1.06, "bader_charges_e": {"Si1": 1.36, "C3": -0.57, "C5": -0.6, "C7": -0.58, "C9": -0.13, "C11": -0.09}, "work_function_eV": {"clean": 5.01, "with_it": 4.38}, "d_band_centre_of_the_bonded_atoms_when_clean_eV": -1.77, "largest_move_of_a_slab_atom_Å": 0.42, "poses_and_their_eV_above_it_on_the_structures_mesh": [["Si to 1 Ni and 2 Si; C to 1 Si (×2); C to 1 Ni (×2)", 0.0], ["Si to 2 Ni; C to 1 Si (×2); C to 1 Ni (×2)", 0.17], ["Si to 1 Ni and 1 Si; C to 1 Ni (×2); C to 1 Si (×2)", 0.31], ["Si to 2 Ni and 1 Si; C to 1 Si (×2)", 0.32], ["Si to 2 Ni and 1 Si; H to 1 Ni; C to 1 Si (×2)", 0.57]], "structure_Å": "Si1 0.00 0.00 1.49; H2 -0.38 0.92 2.62; C3 0.80 -1.59 2.32; H4 0.63 -1.42 3.41; C5 0.08 -2.87 1.84; H6 -0.79 -3.12 2.46; C7 1.12 -4.02 1.83; H8 0.89 -4.86 2.50; C9 2.44 -3.31 2.11; H10 3.33 -3.85 2.44; C11 2.26 -1.94 2.19; H12 3.05 -1.26 2.53; Si(s) 1.62 0.74 0.00; Si(s) -0.65 -2.26 0.17; Ni(s) -1.82 -0.31 0.03; Si(s) 1.62 -4.47 0.02; Ni(s) 3.13 -2.67 0.17"}, "run_times": ["a search for a fragment's poses with the learned potential PET-MAD (92 atoms): 654 s on 16 vCPUs (AMD EPYC).", "relaxations with a learned potential, and not DFT (92 atoms): 12 s on one shared H100.", "rev-vdW-DF2 relaxation of a slab, 6 runs (80 to 92 atoms): 40 to 273 s each on 16 vCPUs (AMD EPYC, Intel Xeon).", "rev-vdW-DF2 single point on a slab, with a search for lower electronic states, 3 runs (80 to 92 atoms): 38 to 545 s each on 16 vCPUs (AMD EPYC, Intel Xeon).", "r²SCAN+rVV10 single point on a slab, with a search for lower electronic states, 2 runs (80 to 92 atoms): 166 to 477 s each on 16 vCPUs (AMD EPYC, Intel Xeon).", "optB88-vdW single point on a slab, with a search for lower electronic states, 2 runs (80 to 92 atoms): 35 to 86 s each on 16 vCPUs (AMD EPYC).", "RPBE single point on a slab, with a search for lower electronic states, 2 runs (80 to 92 atoms): 28 to 99 s each on 16 vCPUs (AMD EPYC, Intel Xeon).", "rev-vdW-DF2 force constants of an adsorbate by finite differences in the DFT code, 2 runs (92 atoms): 718 to 951 s each on 16 vCPUs (AMD EPYC)."]}